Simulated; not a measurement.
{"formula": "La3Al2O7", "space_group": "I4/mmm", "property": "electric field gradients and quadrupole couplings", "method": {"name": "r²SCAN", "program": "dft", "known_error": "In our tests on 74 crystals, 83 quadrupole couplings of various elements lay typically 10% from the measured ones, and within 25% four times in five, though small ones can be far off."}, "notes": ["The gradients are for atoms at rest. Vzz is the tensor's principal value of largest size. A coupling is the size of eQVzz/h, for the isotope's tabulated quadrupole moment Q (Stone, IAEA, INDC(NDS)-0833, 2021). A site's number counts its element's sites in the structure's order."], "structure": {"cell": {"a": 3.778, "c": 20.148}, "sites": [["La", "2a", 0, 0, 0], ["La", "4e", 0, 0, 0.1865], ["Al", "4e", 0, 0, 0.4053], ["O", "2b", 0, 0, 0.5], ["O", "4e", 0, 0, 0.3077], ["O", "8g", 0, 0.5, 0.0941]], "relaxed_in": "r²SCAN", "starting_structure": "a calculated one from the Alexandria database"}, "values": {"sites": {"La1": {"Vzz_1e21_V_per_m2": 0.51, "asymmetry": 0.0, "isotope": "139La", "quadrupole_coupling_size_MHz": 2.52, "highest_NQR_line_MHz": 0.539}, "La2": {"Vzz_1e21_V_per_m2": -4.88, "asymmetry": 0.0, "isotope": "139La", "quadrupole_coupling_size_MHz": 24.3, "highest_NQR_line_MHz": 5.21}, "Al": {"Vzz_1e21_V_per_m2": 0.56, "asymmetry": 0.0, "Vzz_axis": "along c (towards a neighbouring O)", "isotope": "27Al", "quadrupole_coupling_size_MHz": 1.97, "highest_NQR_line_MHz": 0.591}, "O1": {"Vzz_1e21_V_per_m2": 1.94, "asymmetry": 0.0, "isotope": "17O", "quadrupole_coupling_size_MHz": 1.2, "highest_NQR_line_MHz": 0.36}, "O2": {"Vzz_1e21_V_per_m2": 0.3, "asymmetry": 0.0, "isotope": "17O", "quadrupole_coupling_size_MHz": 0.183, "highest_NQR_line_MHz": 0.055}, "O3": {"Vzz_1e21_V_per_m2": 2.19, "asymmetry": 0.22, "isotope": "17O", "quadrupole_coupling_size_MHz": 1.36, "highest_NQR_line_MHz": 0.403}}}, "ground_state": {"method": "r²SCAN", "program": "dft", "energy_above_hull_meV_per_atom": 63, "magnetic_order": "none"}, "notes_on_the_results": {"notes": ["By Löwdin's projections, Al's p orbital along the axis of Vzz holds 0.46 electrons, and the two across it 0.46 each on average. These counts move charge from anions to cations, so they compare only between sites with like neighbours, and to about 0.03 electron. In our tests an imbalance of under 0.2 electron followed the gradient poorly.", "At La1, La2, O1, O2 and O3, a coarser mesh of k-points may change the gradient by up to a quarter, or by 0.04 × 10²¹ V/m² where it is small."]}, "run_times": {"this_property": ["r²SCAN single point with electric field gradients (12 atoms, 1,600 k-points): 13 s on 16 vCPUs (AMD EPYC).", "r²SCAN single point with electric field gradients (12 atoms, 675 k-points): 16 s on 4 vCPUs (AMD EPYC).", "r²SCAN single point (12 atoms, 675 k-points): 22 s on 4 vCPUs (AMD EPYC).", "Together these used 6.0 vCPU-minutes."]}}